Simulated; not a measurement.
{"material": "amorphous Si₆₈Al₃₂ oxide", "nominal_atomic_percent": {"Al": 11.27, "O": 64.79, "Si": 23.94}, "how_its_cells_were_made": "The learned potential PET-MAD-S 1.6 cooled 6 melts of about 100 atoms (starting temperature 4000 to 4500 K) at 89 to 98 K/ps, with its pressure corrected to DFT's, to 45% of their starting temperature, and then to 300 K in a few ps. VASP, in r²SCAN+rVV10 without spin, then relaxed each glass's atoms and volume at 0 K. Springs kept the hot anions from pairing. So fast a quench leaves more disorder than a real glass has, and the composition may really crystallise or unmix.", "cell": "Number 3 of 6. One cell's values scatter about the glass's.", "atoms_in_the_cell": {"Al": 12, "O": 66, "Si": 24}, "structure": {"method": "A learned potential's quench, last relaxed in r²SCAN+rVV10 by our DFT code.", "cubic_cell_side_angstrom": 11.547, "positions_angstrom": {"Al": [[3.09, 6.25, 2.67], [6.6, 2.34, 2.6], [10.29, 4.69, 1.57], [8.78, 1.75, 4.84], [5.77, 5.51, 2.31], [8.79, 9.51, 3.01], [2.66, 3.97, 4.69], [7.13, 2.67, 10.84], [4.88, 11.02, 6.46], [2.23, 9.11, 5.54], [1.25, 3.87, 2.01], [9.15, 8.35, 6.42]], "O": [[3.51, 7.92, 11.43], [8.64, 2.15, 10.15], [10.35, 9.93, 2.45], [7.18, 4.39, 10.7], [2.51, 9.93, 1.37], [9.95, 0.77, 1.47], [4.9, 0.58, 7.79], [8.72, 0.19, 5.52], [2.21, 9.84, 4.0], [3.3, 7.08, 7.82], [10.16, 9.02, 10.26], [7.05, 6.29, 3.22], [11.25, 3.72, 2.99], [7.76, 7.92, 7.31], [8.04, 4.97, 6.95], [7.6, 10.73, 3.39], [10.46, 4.77, 7.81], [3.41, 5.18, 5.86], [8.72, 9.2, 4.93], [0.33, 5.01, 0.83], [0.9, 9.43, 6.58], [3.82, 9.41, 6.59], [5.91, 4.68, 5.52], [1.04, 3.88, 5.23], [8.16, 8.36, 1.93], [0.79, 0.06, 2.48], [3.5, 2.59, 4.3], [2.28, 4.76, 3.1], [5.48, 8.42, 8.47], [9.99, 4.63, 5.15], [9.37, 6.04, 1.88], [5.68, 1.3, 3.56], [5.81, 1.98, 9.96], [3.93, 0.2, 5.25], [6.41, 10.39, 5.9], [7.35, 6.93, 9.76], [9.57, 3.31, 0.94], [8.45, 2.15, 3.12], [9.57, 11.42, 9.32], [4.51, 6.1, 3.73], [6.85, 6.34, 0.8], [4.22, 5.88, 1.34], [2.5, 5.53, 10.88], [1.01, 8.48, 11.27], [7.4, 0.85, 8.18], [7.74, 9.49, 9.32], [0.6, 10.16, 9.14], [5.93, 3.84, 2.26], [6.11, 3.08, 7.6], [9.99, 6.88, 6.31], [10.02, 9.54, 7.66], [1.4, 5.37, 7.53], [9.67, 1.97, 7.72], [7.69, 2.82, 5.51], [7.38, 1.9, 0.96], [5.07, 5.97, 10.42], [0.58, 2.77, 7.54], [11.5, 10.81, 0.12], [0.6, 4.15, 9.77], [1.89, 3.21, 0.54], [10.62, 2.16, 5.29], [3.31, 0.45, 2.76], [2.11, 7.32, 5.52], [11.54, 0.23, 7.05], [2.05, 7.42, 2.0], [5.18, 7.2, 6.08]], "Si": [[2.22, 10.82, 2.72], [1.36, 4.43, 11.15], [7.06, 8.13, 8.71], [8.94, 1.98, 1.53], [8.79, 1.24, 8.88], [0.09, 9.62, 10.61], [11.04, 1.74, 6.95], [9.28, 9.86, 9.2], [4.14, 1.14, 3.99], [9.57, 5.37, 6.57], [2.25, 8.47, 0.78], [6.67, 5.86, 10.76], [11.03, 11.12, 1.65], [7.97, 6.8, 2.01], [0.38, 4.27, 8.17], [7.7, 10.6, 4.99], [5.96, 1.61, 8.4], [3.83, 6.34, 11.34], [2.4, 6.3, 6.72], [4.48, 8.07, 7.28], [4.9, 5.85, 5.29], [0.06, 10.26, 7.61], [11.15, 3.66, 4.65], [6.96, 3.84, 6.46]]}}, "density": {"method": "The volume that VASP's r²SCAN+rVV10 gave after the learned potential's quench.", "known_error": "It was 4% from the measured density (root mean square) in 45 oxide glasses and dense films.", "g_per_cm3": 2.21}, "thermal_conductivity": {"method": "Calculated by the harmonic theory of Allen and Feldman, in r²SCAN+rVV10 without spin, by our plane-wave PAW DFT code. That relaxed the cell's atoms again at its volume, to 0.003 eV/Å, and found its force constants by perturbation theory, at 500 eV and Γ. They were interpolated to 4×4×4 wavevectors, with the long-ranged forces of the Born charges. A mode's diffusivity sums its couplings to the others by the heat flux, and we gave that sum's delta function a Gaussian's standard deviation of 1.5 meV, which is four spacings of the lower half of the modes. The modes have Bose–Einstein statistics, and the structure is frozen at every temperature. Anharmonicity, the long free paths of sound waves, any electrons' heat and a film's interfaces are left out.", "known_error": "It usually reads low, and it failed its check on films. For about 55 bulk oxide glasses at room temperature, it gave a median 0.8 of the measured value, and 0.65 to 1.1 for eight in ten. About a quarter of those were measured as diffusivities, which we multiplied by our own heat capacities. For 19 oxide and nitride films the median was 0.8 too, but that range was 0.5 to 1.6, and it predicted the changes between one laboratory's films no better than assuming none. In–Zn and In–Ga–Zn oxides read 0.45 to 0.75, and no oxide of Hf or Zr could be checked. Other temperatures are nearly unchecked, and the cold values can be much lower still, as Si₃N₄'s was at 100 K.", "at_300_k_w_per_m_k": 0.858, "along_x_y_and_z_at_300_k_w_per_m_k": [0.885, 0.868, 0.821], "by_temperature_w_per_m_k": {"100 K": 0.427, "150 K": 0.593, "200 K": 0.71, "250 K": 0.794, "300 K": 0.858, "400 K": 0.945, "500 K": 0.999, "600 K": 1.03}}, "dielectric_response": {"method": "Perturbation theory in r²SCAN+rVV10 by our DFT code, on a shifted 2×2×2 mesh, with the ions' part from the harmonic modes at Γ. One soft mode can dominate that part in a cell.", "known_error": "These weren't themselves checked against measurements. In 356 oxide cells both constants were a median 2% above those of a method in VASP, whose static constant erred by about 25% against measured oxides. That one was 1.6 to 1.8 times too high for five of nine films with much La or Zr, and only 0.4 to 0.6 of the four highest measured constants, those of Nb₂O₅, SrTa₂O₆, LaLuO₃ and a bismuth borate.", "electronic_dielectric_constant": 2.17, "static_dielectric_constant": 4.26, "mean_born_charges_e": {"Al": 2.61, "O": -1.61, "Si": 3.13}}, "run_times": ["r²SCAN+rVV10 relaxation, perturbation theory with a field and Allen–Feldman sums in our DFT code (102 atoms): 525 s on 16 vCPUs (AMD EPYC)."]}